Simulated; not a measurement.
{"what": "The passage of one Y atom through monolayer 1T-PtS₂ with two S vacancies, one in each face and as close as they can be.", "series": ["Metals through monolayer 1T-PtS₂ with two S vacancies, one in each face and as close as they can be (the metal changes)", "Y through openings in monolayer 1T-PtS₂ (the opening changes)", "Y through sheets with two chalcogen vacancies, one in each face and as close as they can be (the sheet changes)"], "method": "Plane-wave PAW DFT in our DFT code, with a smooth cutoff about 570 eV, Gaussian smearing of 0.01 eV, a dipole correction and a search for lower electronic states at each minimum and top. Structures, and every value that names no other method, are from r²SCAN+rVV10 on Γ alone, at its own lattice constant. The values of HSE06+rVV10, rev-vdW-DF2, RPBE are single points at those structures, and not their own minima or saddles. HSE06's rVV10 has our DFT code's own fitted damping. RPBE has no dispersion. Each value under energies includes the change that r²SCAN+rVV10 gave on a Γ-centred 3×3 k-mesh. The periodic cell is neutral, with one guest, and the sheet free-standing, with no substrate, metal film or field. Energies are static, with no zero-point or thermal terms, and with collinear spin and no spin–orbit coupling.", "search": "The learned potential PET-MAD-S 1.6 proposed the structures: it dropped the atom on up to ten spots of each face (or of one, where they're alike) and put it at 16 random places in the sheet, all within 3.3 Å of the defect's middle, and relaxed 14 ways through, of which 3 had their minima relaxed in DFT. The minima and tops given here were then relaxed in r²SCAN+rVV10, with every atom free and the cell fixed, the tops by a climbing elastic band. The atom was also dropped into the widest channel in r²SCAN+rVV10 itself. The path is the lowest over all those hops, which may be joined through copies by symmetry. Hops that looked far lower than the highest weren't climbed. No search was made for a path on which one of the sheet's atoms goes on in the guest's place, so a lower route may exist. Bands were split at their relaxed dips, which then count as stops. The landings and the path were chosen on the coarser k-mesh. In choosing the deepest minimum, one more within 0.15 eV of the lowest was also compared on the finer one.", "lab_check": "The barriers are unchecked, as we found no measured one for a metal's passage through a known opening. Against related measurements, mostly on supported sheets or bulk crystals, r²SCAN+rVV10 missed two of our marks. Taking a top under the free atom's energy plus 0.3 eV as passable, it gave 4 of 5 reported outcomes (3 of them inferred with DFT's help), but not the only one that was blocked, Au at bilayer silica. For K on graphene it gave a binding 46% (0.46 eV) stronger, and a height just over 7% lower, than those on graphite, against marks of 25% and 7%. It met our marks on 6 bond lengths in graphene's holes (1.2% off on average; 4 are EXAFS fits of N-doped carbon powders) and on adatoms' sites and magnetism (5 of 6 right, but not Co's site).", "known_errors": "The search can miss a lower path or minimum. A second one, with other random starts and twice the effort, moved 5 of 58 random cases' barriers by over 0.1 eV: one down by 0.4 eV (53%), and four up by 8 to 14%. Another learned potential led DFT to a barrier over 0.1 eV lower in 2 of 27 (by 4 to 5%), and to such a deeper minimum in 1 of 28 (by 7% of its binding). Cells about twice as large moved 10 barriers by 0.05 eV on average (1.5% of their mean, but 45% of the smallest), and their binding energies by up to 7%, though the cases that depend most on the k-mesh weren't among them. In 4 cases VASP, on the same structures, differed by up to 0.02 eV in the barrier (at most 8%) and up to 0.13 eV in the binding energy (29% of that one).", "definitions": "A minimum counts if the guest has pulled none of the sheet's atoms from its place and lies within 4.1 Å of the defect's axis, or else only where no other was found. A landing is the lowest such one that an atom dropped from that side relaxed into, which can lie within the sheet, or at which the proposed paths stopped at over 1.8 Å from the middle on that side, if the way from there has the same top. A barrier is the path's top over that landing, so it leaves out the energy to get away again afterwards. The binding energy is the free atom's and the empty sheet's, less that of the deepest minimum that counts, which needn't lie on the path. A height is over the sheet's middle plane, as that lies about the atom. The solid metal is hcp Y. Where the atom slides on from such a landing, over humps of under 0.1 eV, to a minimum that still lies over 0.2 Å on its side, that is the landing instead.", "empty_sheet": {"cell": "Pt16S30", "unstrained_lattice_constant_A": 3.524, "faces_are_alike": true, "widest_straight_channel_radius_to_the_nuclei_A": 1.9, "cell_moment_muB": {"r²SCAN+rVV10": 0.0, "HSE06+rVV10": 0.0, "rev-vdW-DF2": 0.0, "RPBE": 0.0}, "highest_filled_and_lowest_empty_level_from_the_upper_vacuum_eV": {"r²SCAN+rVV10": [-6.14, -5.29], "HSE06+rVV10": [-6.33, -5.17]}, "about": "This is the lowest form that was found from starts near the plain cut. One whose atoms have hopped to other sites could be lower.", "largest_move_as_the_opening_relaxed_A": 0.17}, "free_atom_moment_muB": {"r²SCAN+rVV10": 1.0, "HSE06+rVV10": 1.0, "rev-vdW-DF2": 1.0, "RPBE": 1.0}, "outcome": "From above the atom can stop at a height of 1.5 Å, but a way that never rises more than 0.1 eV above that leads on to a minimum that is 0.13 eV lower, in r²SCAN+rVV10 on the coarser k-mesh. So that minimum is taken as the landing. In r²SCAN+rVV10 the opening holds the atom 2.7 eV more tightly than the perfect sheet does, so getting away costs more than passing.", "energies": {"barrier_from_above_eV": {"r²SCAN+rVV10": 1.55, "HSE06+rVV10": 1.45, "rev-vdW-DF2": 1.54, "RPBE": 1.54}, "binding_energy_eV": {"r²SCAN+rVV10": 7.52, "HSE06+rVV10": 7.54, "rev-vdW-DF2": 7.14, "RPBE": 6.4}, "top_over_the_free_atom_eV": {"r²SCAN+rVV10": -5.98, "HSE06+rVV10": -6.09, "rev-vdW-DF2": -5.6, "RPBE": -4.86}, "deepest_minimum_over_the_solid_metal_eV": {"r²SCAN+rVV10": -3.19}, "top_over_the_solid_metal_eV": {"r²SCAN+rVV10": -1.64}, "deepest_minimum_over_an_adatom_on_the_perfect_sheet_eV": {"r²SCAN+rVV10": -2.69, "HSE06+rVV10": -2.55, "rev-vdW-DF2": -2.63, "RPBE": -2.63}, "top_over_an_adatom_on_the_perfect_sheet_eV": {"r²SCAN+rVV10": -1.14, "HSE06+rVV10": -1.1, "rev-vdW-DF2": -1.09, "RPBE": -1.09}}, "agreement": {"barrier_from_above": "The 4 functionals span 0.10 eV (6% of r²SCAN+rVV10's value), and agree on the sign.", "binding_energy": "The 4 functionals span 1.14 eV (15% of r²SCAN+rVV10's value), and agree on the sign.", "top_over_the_free_atom": "The 4 functionals span 1.23 eV (21% of r²SCAN+rVV10's value), and agree on the sign."}, "rates": {"about": "log₁₀ of the passages a second of an atom at the upper landing, by Arrhenius's law with an assumed, and not calculated, attempt frequency of 10¹³ per second. It leaves out getting away on the far side, and the atom's leaving by easier ways.", "at_100_C": {"r²SCAN+rVV10": -7.9, "HSE06+rVV10": -6.6, "rev-vdW-DF2": -7.8, "RPBE": -7.8, "spread_in_decades": 1.4}, "at_400_C": {"r²SCAN+rVV10": 1.4, "HSE06+rVV10": 2.1, "rev-vdW-DF2": 1.5, "RPBE": 1.5, "spread_in_decades": 0.7}}, "landing_from_above": {"height_A": 1.68, "nearest_neighbours_A": {"Pt": [2.53, 3.22, 3.24], "S": [2.64, 2.7, 3.1]}, "guest_hirshfeld_moment_muB": 0.0, "guest_bader_charge_e": 1.93, "sheet_bonds_opened": ["Pt–S from 2.41 to 3.99 Å", "Pt–S from 2.35 to 3.25 Å"], "largest_move_of_a_sheet_atom_A": 1.16, "cell_moment_muB": {"r²SCAN+rVV10": 1.0, "HSE06+rVV10": 1.0, "rev-vdW-DF2": 1.0, "RPBE": 1.0}, "highest_filled_and_lowest_empty_level_from_the_upper_vacuum_eV": {"r²SCAN+rVV10": [-5.54, -5.22], "HSE06+rVV10": [-5.86, -5.13]}}, "top_of_the_path": {"height_A": -1.26, "nearest_neighbours_A": {"S": [2.6, 2.6, 2.67, 2.69], "Pt": [2.73, 2.96, 3.0]}, "guest_hirshfeld_moment_muB": 0.05, "guest_bader_charge_e": 1.91, "sheet_bonds_opened": ["Pt–S from 2.41 to 3.74 Å", "Pt–S from 2.41 to 3.20 Å", "Pt–S from 2.41 to 4.50 Å", "Pt–S from 2.39 to 3.06 Å"], "sheet_bonds_made": ["Pt–Pt from 3.18 to 2.66 Å", "Pt–Pt from 3.39 to 2.72 Å"], "largest_move_of_a_sheet_atom_A": 1.55, "cell_moment_muB": {"r²SCAN+rVV10": 1.0, "HSE06+rVV10": 1.0, "rev-vdW-DF2": 1.0, "RPBE": 1.0}, "highest_filled_and_lowest_empty_level_from_the_upper_vacuum_eV": {"r²SCAN+rVV10": [-5.62, -5.38], "HSE06+rVV10": [-5.92, -5.34]}, "energy_of_bending_the_sheet_alone_eV": 4.25}, "lower_minimum_with_an_atom_of_the_sheet_out_of_its_place": {"under_the_deepest_that_counts_eV": 0.28, "height_A": -0.19, "from_the_axis_A": 1.93, "nearest_neighbours_A": {"S": [2.59, 2.65, 2.67, 2.68], "Pt": [2.71, 3.41, 3.45]}, "sheet_bonds_opened": ["Pt–S from 2.41 to 3.79 Å", "Pt–S from 2.41 to 5.35 Å", "Pt–S from 2.35 to 3.68 Å", "Pt–S from 2.35 to 3.74 Å"], "sheet_bonds_made": ["Pt–Pt from 3.18 to 2.52 Å", "Pt–Pt from 3.39 to 2.55 Å"]}, "path": {"about": "From above to below, in r²SCAN+rVV10, without the finer mesh. Energies count from the landing from above, and the images' include the smearing's entropy.", "steps": [{"minimum_eV": 0.0, "height_A": 1.68, "nearest_neighbours_A": {"Pt": [2.53, 3.22, 3.24], "S": [2.64, 2.7, 3.1]}}, {"hop": "climbed", "top_eV": 0.16, "images_height_A": [1.68, 1.59, 1.58, 1.58, 1.54], "images_eV": [0.0, 0.02, 0.1, 0.16, 0.13], "images_cell_moment_muB": [1.0, 1.0, 1.0, 1.0, 1.0]}, {"minimum_eV": 0.13, "height_A": 1.54, "nearest_neighbours_A": {"S": [2.59, 2.75, 2.92, 2.99], "Pt": [2.62, 2.89, 3.25, 3.32]}}, {"hop": "a copy of another by symmetry", "top_eV": 1.46, "images_height_A": [1.54, 1.3, 1.3, 1.5, 1.12, 0.07, -0.83, -1.26, -1.06], "images_eV": [0.13, 0.14, 0.14, 0.16, 0.85, 1.28, 1.37, 1.46, 0.96], "images_cell_moment_muB": [1.0, 1.0, 1.0, 1.0, 1.0, 1.0, 1.0, 1.0, 1.0]}, {"minimum_eV": 0.96, "height_A": -1.06, "nearest_neighbours_A": {"S": [2.57, 2.67, 2.68, 2.8, 2.99], "Pt": [2.78, 3.03, 3.1, 3.32]}}, {"hop": "a copy of another by symmetry", "top_eV": 1.46, "images_height_A": [-1.06, -1.21, -1.24, -1.26, -1.42, -1.36, -1.65], "images_eV": [0.96, 1.16, 1.28, 1.46, 1.19, 1.22, 1.07], "images_cell_moment_muB": [1.0, 1.0, 1.0, 1.0, 1.0, 1.0, 1.0]}, {"minimum_eV": 1.07, "height_A": -1.65, "nearest_neighbours_A": {"S": [2.51, 2.57, 2.64, 2.75], "Pt": [2.79, 3.03, 3.07]}}, {"hop": "a copy of another by symmetry", "top_eV": 1.38, "images_height_A": [-1.65, -1.75, -1.63, -1.35, -0.99, -0.63], "images_eV": [1.07, 1.38, 1.1, 0.52, 0.02, -0.18], "images_cell_moment_muB": [1.0, 1.0, 1.0, 1.0, 1.0, 1.0]}, {"minimum_eV": -0.28, "height_A": -0.03, "nearest_neighbours_A": {"S": [2.59, 2.65, 2.67, 2.69], "Pt": [2.71, 3.41, 3.46]}}, {"hop": "not climbed, as it looked far lower than the highest"}, {"minimum_eV": 0.0, "height_A": -1.68, "nearest_neighbours_A": {"Pt": [2.53, 3.22, 3.24], "S": [2.64, 2.7, 3.1]}}], "crosses_this_far_from_the_axis_A": 2.5, "higher_paths_tops_eV": [1.5, 2.0]}, "structures": {"about": "Cartesian positions in Å, from r²SCAN+rVV10, of the guest and of 24 of the sheet's atoms about its way.", "cell": [[14.094, 0.0, 0.0], [-7.047, 12.206, 0.0], [0.0, 0.0, 16.0]], "empty": ["Pt -0.80 1.38 0.00", "S -0.84 3.47 1.19", "S -2.58 2.47 -1.19", "Pt 2.62 -4.54 0.00", "Pt 0.80 -1.38 0.00", "S 2.58 -2.47 1.19", "S 0.84 -3.47 -1.19", "Pt 2.59 1.50 -0.08", "S 4.33 0.50 1.22", "S 2.55 -0.49 -1.29", "S 2.60 3.50 1.22", "S 0.85 2.45 -1.29", "Pt 4.35 -1.51 -0.05", "S 6.15 -2.55 1.19", "S 4.38 -3.56 -1.29", "Pt 6.15 1.52 0.03", "S 6.16 -0.50 -1.25", "S 4.42 2.55 -1.22", "S -2.55 0.49 1.29", "Pt -0.87 -4.53 0.05", "S 0.89 -5.57 1.29", "Pt -2.59 -1.50 0.08", "S -0.85 -2.45 1.29", "S -2.60 -3.50 -1.22"], "landing_from_above": ["Y 0.95 -0.89 1.44", "Pt -0.66 1.44 -0.10", "S -0.84 3.56 1.16", "S -2.58 2.48 -1.25", "Pt 2.62 -4.54 0.05", "Pt 0.17 -1.15 -0.95", "S 2.88 -2.69 1.54", "S 0.77 -3.48 -1.17", "Pt 2.52 1.53 -0.06", "S 4.27 0.52 1.28", "S 2.45 -0.50 -1.25", "S 2.59 3.54 1.19", "S 0.91 2.56 -1.37", "Pt 4.33 -1.52 0.03", "S 6.18 -2.51 1.19", "S 4.36 -3.52 -1.23", "Pt 6.15 1.51 0.07", "S 6.10 -0.49 -1.23", "S 4.46 2.54 -1.23", "S -2.39 0.49 1.23", "Pt -0.87 -4.58 0.14", "S 0.92 -5.62 1.32", "Pt -2.48 -1.54 0.08", "S -1.06 -2.68 1.63", "S -2.57 -3.55 -1.15"], "top_of_the_path": ["Y 2.67 -1.95 -1.32", "Pt -0.77 1.54 0.02", "S -0.83 3.56 1.29", "S -2.62 2.48 -1.16", "Pt 2.71 -4.67 -0.04", "Pt -0.02 -0.94 -0.62", "S 2.73 -2.63 1.28", "S 0.92 -3.87 -1.50", "Pt 2.42 1.57 -0.31", "S 4.10 0.56 1.09", "S 1.37 0.18 -2.04", "S 2.65 3.43 1.20", "S 0.73 2.74 -1.34", "Pt 4.67 -1.53 0.49", "S 6.46 -2.74 1.45", "S 4.50 -3.88 -1.46", "Pt 6.12 1.52 0.08", "S 6.17 -0.57 -1.03", "S 4.48 2.57 -1.28", "S -2.47 0.48 1.29", "Pt -0.80 -4.56 -0.02", "S 0.95 -5.58 1.25", "Pt -2.57 -1.55 0.09", "S -0.68 -2.41 1.06", "S -2.59 -3.54 -1.21"]}, "run_times": ["relaxation with r²SCAN+rVV10 in our DFT code (3 atoms): 8 s on 8 vCPUs (AMD EPYC).", "starting structures, relaxed by the learned potential PET-MAD-S 1.6 (46 atoms): 41 s on 4 vCPUs (AMD EPYC).", "r²SCAN+rVV10 relaxations in our DFT code, with searches for lower electronic states, 28 runs (46 to 47 atoms): 76 to 496 s each on 16 vCPUs (AMD EPYC, AMD EPYC 9755, Intel Xeon).", "a search for resting places and paths, by the learned potential PET-MAD-S 1.6 (47 atoms): 806 s on 8 vCPUs (AMD EPYC).", "r²SCAN+rVV10 climbing elastic band in our DFT code, with a search for lower electronic states at its top, 10 runs (47 atoms): 419 to 6,247 s each on 16 vCPUs (AMD EPYC, AMD EPYC 9755, Intel Xeon).", "single points in our DFT code, with searches for lower electronic states, by r²SCAN+rVV10, rev-vdW-DF2, RPBE, 5 runs (1 to 47 atoms): 62 to 4,470 s each on 16 vCPUs (AMD EPYC, Intel Xeon).", "HSE06+rVV10 single point in our DFT code, started from r²SCAN+rVV10's, with searches for lower electronic states, 2 runs (47 atoms): 49 to 54 s each on one H100.", "single points in our DFT code, with searches for lower electronic states, by r²SCAN+rVV10 (46 atoms): 408 s on 16 vCPUs (AMD EPYC).", "HSE06+rVV10 single point in our DFT code, started from r²SCAN+rVV10's, with searches for lower electronic states, 2 runs (1 to 46 atoms): 20 to 42 s each on one H200.", "r²SCAN+rVV10 relaxation of the solid metal in our DFT code (2 atoms): 32 s on 8 vCPUs (AMD EPYC)."]}